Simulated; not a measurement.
{"formula": "CuNiFe2Cr8S16", "space_group": "R3m", "property": "phonon spectrum", "method": {"name": "harmonic phonons by finite displacements in r²SCAN", "program": "The DFT code for the forces and phonopy 4.13 for the interpolation, with our own scripts for the force constants and sums"}, "notes": ["The force constants are from frozen waves at 4 distinct wavevectors, on a superlattice that is at least 14 Å across.", "The zone's boundary is listed only where a wave doubles the cell.", "But for a few atoms, the crystal's cell is nearly 2 copies of a smaller one.", "The smaller cell's bands and phonon branches are folded into this one's zone, so a gap may be direct, or a state or mode lie at Γ, only by that folding.", "The forces are those of its calculated ferrimagnetic order at 0 K.", "The dispersion's lines are in the reciprocal axes of the conventional cell, and run from Γ up to the wave that doubles the primitive cell. A point with * is interpolated, which is least sure for the lowest branches, and can make a real mode imaginary. Without the LO–TO splitting, its longitudinal modes may be too low at ζ = 0, and any interpolated point is less sure.", "A negative frequency is an imaginary one.", "Wavevectors q are in the reciprocal axes of the conventional cell.", "The remaining notes are on the crystal's structure and ground state.", "r²SCAN's large moments can open a gap in a chalcogenide or pnictide of Fe, Co or Ni that is really a metal, as FeSe is, though a real gap may also be over twice as wide.", "r²SCAN can choose the wrong magnetic order, or give one to a crystal that really has none."], "caution": "Some of these results are doubtful; see the notes after them.", "values": {"has_imaginary_modes": null, "most_imaginary_frequency_cm-1": null, "most_imaginary_at": null, "highest_frequency_cm-1": null, "optical_frequencies_at_gamma_cm-1": null, "frequencies_at_zone_boundary_cm-1": null, "dispersion_cm-1": null, "density_of_states": null, "mean_frequency_cm-1": null, "zero_point_energy_meV_per_atom": null, "vibrational_entropy_J_per_K_mol_atoms": null, "isochoric_heat_capacity_J_per_K_mol_atoms": null}, "structure": {"cell": {"a": 7.012, "c": 34.177}, "sites": [["Cu", "3a", 0, 0, 0.0004], ["Ni", "3a", 0, 0, 0.5013], ["Fe", "3a", 0, 0, 0.1251], ["Fe", "3a", 0, 0, 0.6253], ["Cr", "3a", 0, 0, 0.3136], ["Cr", "3a", 0, 0, 0.8133], ["Cr", "9b", 0.1637, 0.8363, 0.396], ["Cr", "9b", 0.1639, 0.8361, 0.8954], ["S", "3a", 0, 0, 0.1914], ["S", "3a", 0, 0, 0.4348], ["S", "3a", 0, 0, 0.6919], ["S", "3a", 0, 0, 0.9335], ["S", "9b", 0.1569, 0.8431, 0.2695], ["S", "9b", 0.1567, 0.8433, 0.7697], ["S", "9b", 0.177, 0.823, 0.5214], ["S", "9b", 0.1777, 0.8223, 0.0225]], "relaxed_in": "r²SCAN", "starting_structure": "a calculated one from the Materials Project"}, "ground_state": {"method": "r²SCAN", "program": "dft", "energy_above_hull_meV_per_atom": 0, "magnetic_order": "ferrimagnetic"}, "notes_on_the_results": {"notes": ["Harmonic force constants are symmetric, but those from this crystal's frozen waves depart from that by up to 0.68 eV/Å², where under 0.01 is usual. So the waves' forces are unsound, perhaps because the electrons didn't keep one state as the atoms moved, and they don't show whether the crystal would distort. None of the spectrum's numbers counts as a value.", "With so small a gap the electrons are smeared by 0.15 eV, as a metal's are, which can put some of them across it.", "The band gap in r²SCAN is too small for Born charges, so the LO–TO splitting is left out near Γ, and the top of each band of modes may be too low. So may the highest frequency, and any gap between the bands may be too wide or not be real.", "There are imaginary modes at 4 of the 4 wavevectors that were calculated. The lowest calculated mode is 357i cm⁻¹ at Γ. It has 77% of its kinetic energy on S, 12% on Ni and 11% on Cr, and moves the atoms mostly perpendicular to c. S moves furthest.", "The sums over the modes don't count as values, since they need every mode to be real. With every imaginary mode, which is 2.4% of all, taken as a real one of the same size, the sums over the zone give a mean frequency of 244 cm⁻¹, a zero-point energy of 45.5 meV per atom, and at 298 K an entropy of 24.4 and a heat capacity of 22.0 J/(K·mol of atoms). The lowest gap in the spectrum runs from 330 to 342 cm⁻¹.", "In a magnet with a gap, an imaginary mode of over half the spectrum's highest frequency may mean that the electrons' calculated state is itself unstable, or nearly so, to another order of charges or orbitals. Its size may then be far off, and it needn't show that the real crystal distorts."], "on_the_method": {"known_error": "This calculation's forces are unsound, so the errors that the method had in our tests don't apply to it."}}, "run_times": {"this_property": ["r²SCAN single point, 167 runs (spin-polarised): from 58 s (28 atoms, 128 k-points) to 54 min (56 atoms, 64 k-points) on 16 vCPUs, summing to 60 h.", "phonopy, phonon spectrum and thermal properties from given force constants (28 atoms): 4 s on 4 vCPUs (Intel Xeon).", "phonopy, phonon density of states from given force constants (28 atoms): 2 s on 4 vCPUs (Intel Xeon).", "phonopy, phonon dispersion from given force constants (28 atoms): 2 s on 4 vCPUs (Intel Xeon).", "Together these used 952 vCPU-hours."]}}